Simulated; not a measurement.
{"formula": "MgCN2", "space_group": "R-3m", "property": "point defect", "of": {"defect": "O on N's site"}, "method": {"name": "r²SCAN supercell at one k-point, searched from several starting structures in PBEsol, relaxed in VASP, given its energies by single points in our DFT code, corrected for its size, and set against HSE06's band edges", "program": "VASP 6.6.1 for the supercells' structures, with our DFT code for their energies, our DFT code for the band edges and the permittivity, and pydefect 0.10.1 for the correction", "known_error": "Twenty donors' levels were 0.15 eV from measured ones on average, but the seven deeper than 0.1 eV were 0.4 off and the worst 1.4; formation energies were 0.5 eV off for Schottky and Frenkel pairs, nearly all in halides, and a like calculation of neutral oxygen vacancies was 0.8 eV off. All those tests but the oxygen vacancies' had VASP's energies for the supercells, and not our DFT code's. The cells weren't relaxed again in our DFT code, which would usually change the energies only slightly. A capture's relaxation and emission peak are more sensitive to that."}, "notes": ["Charges from +1 to −3 were calculated, in a supercell of 60 atoms whose images lie 9.5 Å apart. There, at one mean-value k-point, away from Γ, VASP relaxed 15 defect structures with PBEsol, and then, with r²SCAN, the best at each charge that the defect held. A relaxation stops, often at its first step in the second functional, once it is predicted to gain under 4 meV more in the first or 8 meV in the second, and that gain is counted. One that runs out of steps may have up to 50 meV left. The size correction (after Kumagai and Oba) uses a static permittivity of 6.1 to 12.1 by axis.", "N₂ and O₂ are taken as no richer than at 1000 K and 1 bar, and all else is at 0 K.", "The remaining notes are on the crystal's structure and ground state.", "The gap in r²SCAN is typically 20 to 30% too narrow, by our tests."], "caution": "The crystal's structure or ground state is in some doubt; see the notes after the results.", "structure": {"cell": {"a": 3.264, "c": 14.125}, "sites": [["Mg", "3a", 0, 0, 0], ["C", "3b", 0, 0, 0.5], ["N", "6c", 0, 0, 0.4134]], "relaxed_in": "r²SCAN", "starting_structure": "a calculated one from the Materials Project"}, "values": {"host_band_gap_eV": 5.08, "stable_charges": [1, 0, -1, -2], "transition_levels": [{"charges": "+1/0", "above_valence_band_eV": 3.12, "below_conduction_band_eV": 1.97}, {"charges": "0/-1", "above_valence_band_eV": 3.19, "below_conduction_band_eV": 1.89}, {"charges": "-1/-2", "above_valence_band_eV": 4.53, "below_conduction_band_eV": 0.55}], "formation_energy_with_fermi_level_at_valence_band_top_eV": {"+1": 0.58, "0": 3.7, "-1": 6.89, "-2": 11.42, "-3": 16.55}, "formation_energy_with_fermi_level_in_mid_gap_eV": 3.13, "growth_for_these_energies": {"favours_the_defect": "most", "chemical_potentials_from_elements_at_0_K_eV": {"O": -4.99, "N": -1.03}, "in_equilibrium_with": ["elemental C", "N₂ gas at 1000 K and 1 bar", "solid MgO from the Materials Project"]}, "unpaired_electrons": {"+1": 0, "0": 1, "-1": 0, "-2": 1}, "capture_of_a_carrier": {"charge_before": 0, "captures": "hole", "zero_phonon_line_eV": 3.12, "relaxation_energy_eV": null, "mean_phonon_energy_meV": null, "huang_rhys_factor": null, "classical_barrier_to_nonradiative_capture_eV": null, "emission_peak_if_radiative_eV": null, "emission_width_at_300_K_eV": null}}, "ground_state": {"method": "r²SCAN", "program": "our DFT code", "energy_above_hull_meV_per_atom": 0, "magnetic_order": "none"}, "notes_on_the_results": {"notes": ["Aligned by the mean electrostatic potential, HSE06's valence-band top lies 0.53 eV below r²SCAN's, and its conduction-band bottom 0.26 eV above r²SCAN's, whose gap is 4.29 eV with the supercell's settings. Unless it is said below, a deep level stays put while those edges move, so its depth changes by that edge's shift.", "The formation energies and levels are from single points in our DFT code with r²SCAN, at the same k-point, on the structures that VASP relaxed: the perfect cell's and the defect's at charges of +1, 0, −1, −2 and −3. The elements' energies are our DFT code's too, as the chemical potentials are. The structures, the spins, the orbitals that decide which states count and the relaxation that follows a capture are VASP's. So are r²SCAN's own gap and band edges above, and the energy by which the perfect crystal traps a carrier, which therefore compares only roughly with the energies here.", "At a charge of +1, it has 1 C at 1.22 Å, where N had 1 C at 1.22 Å. At a charge of 0, with one unpaired electron and 50% of the atoms' spin on one C, it has 1 C at 1.32 Å, where N had 1 C at 1.22 Å. At a charge of −1, it has 1 C at 1.37 Å and 1 Mg at 2.08 Å, where N had 1 C at 1.22 Å and 1 Mg at 2.20 Å, and 2 C atoms have moved 0.7 to 0.8 Å off their sites. At a charge of −2, with one unpaired electron and 52% of the atoms' spin on one C and one N, it has 1 C at 1.45 Å and 3 Mg at 2.05 to 2.24 Å, where N had 1 C at 1.22 Å and 3 Mg at 2.20 Å, and 2 C atoms have moved 0.8 to 0.9 Å off their sites.", "At a charge of −3 it or the atoms near it can rearrange, but the best such structure that was found misses being stable by 0.04 eV where it comes nearest: it has 1 C at 1.51 Å and 3 Mg at 2.03 to 2.25 Å, where N had 1 C at 1.22 Å and 3 Mg at 2.20 Å, and lies 0.3 Å off the site, and one C atom has moved 1.1 Å off its site.", "At a charge of 0 the defect can capture a hole from the valence-band top, which frees 3.12 eV. The energy that the atoms then give to phonons is uncertain, since before they move the captured carrier may lie partly in a band, so it isn't given, and nor is what follows from it. Any error in HSE06's gap passes into these energies. The hole is taken from its band's edge, though by this method it first traps itself in this crystal, by 0.18 eV, which would lower the zero-phonon line by as much.", "The size correction reaches 2.3 eV, so the energy at a charge of −3 is less sure. By this method, the last electron at a charge of −2 is bound hardly more deeply, if at all, than one that traps itself in the perfect crystal, which gains 0.82 eV with its self-interaction avoided. So it may belong or pass to the host, and that charge may not be stable. The charge 0 is stable by only 0.04 eV, which is within this method's error, so it may not be stable at all. Only the nearest neighbours are listed, so longer bonds may be left out. HSE06 often makes so wide a gap too narrow, by a few tenths of an eV or, in the widest, by over 2 eV, so levels may lie further from one edge or both than is given, and one just inside the true gap may be missed. The edges' error also passes into the formation energies of charged states, and of those with a shallow or localised carrier.", "The remaining notes are on the crystal's structure and ground state.", "Learned potentials relaxed some other structures of this formula and put them higher, and DFT didn't calculate them, so one may still be lower."]}, "run_times": {"this_property": ["Our DFT code, r²SCAN single point, 7 runs: from 2 s (4 atoms, 196 k-points) to 57 s (60 atoms, 1 k-point, spin-polarised) on 4 vCPUs, summing to 4.1 min.", "Our DFT code, HSE06 single point with band energies (4 atoms, 108 k-points, bands at 3 k-points): 5 s on 16 vCPUs (AMD EPYC).", "Our DFT code, r²SCAN single point with band energies (4 atoms, 392 k-points, bands at 4 k-points): 2 s on 4 vCPUs (AMD EPYC).", "Our DFT code, r²SCAN DFPT Γ-point phonons, permittivity and Born charges with their ground state (4 atoms, 196 k-points, 196-point k-mesh for the density and further k-points of its own for the field's response): 5 s on 4 vCPUs (AMD EPYC).", "pydefect, finite-size charge corrections, 19 runs: 1 to 2 s each on 4 vCPUs (AMD EPYC), summing to 36 s.", "Its runs, timed or not, include those on the perfect crystal, and any on an element, but not those behind its hull of competing phases."]}}